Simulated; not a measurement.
{"formula": "BiZnO3", "space_group": "R3", "property": "large polarons", "method": {"name": "r²SCAN, by Fröhlich's model and Feynman's solution of it, from the band masses, the Born charges and the vibrations at Γ", "program": "dft", "known_error": "In our tests on six simple semiconductors and halides, the electrons' coupling lay within 20% of the value that follows from measurements in five (listed by Devreese, arXiv:cond-mat/0004497) and was half of it in CuCl (whose measured phonon we took from memory), and holes, edges of d or f bands and compounds of Pb, Bi or Po weren't tested."}, "notes": ["Spin–orbit coupling is left out. Where an edge is made of the levels of Bi, other than s levels, it can change that carrier's mass severalfold, and the other values change with the mass.", "Masses are in electron masses, at the polar phonons' energy from each band edge, and α is the Fröhlich coupling. The model leaves out short-range forces, which can trap a carrier whatever its α.", "Here k is in the reciprocal vectors of the cell that is given.", "The remaining notes are on the crystal's structure and ground state.", "The gap of an oxide of Zn, Cd, In or tetravalent Sn in r²SCAN is often half the real one."], "caution": "Some of these results are doubtful; see the notes after them.", "structure": {"cell": {"a": 5.568, "c": 14.167}, "sites": [["Bi", "3a", 0, 0, 0], ["Bi", "3a", 0, 0, 0.2759], ["Zn", "3a", 0, 0, 0.4895], ["Zn", "3a", 0, 0, 0.771], ["O", "9b", 0.0138, 0.3126, 0.8756], ["O", "9b", 0.0292, 0.6181, 0.0458]], "relaxed_in": "r²SCAN", "starting_structure": "a calculated one from the Alexandria database"}, "values": {"electron_frohlich_coupling": 2.08, "electron_polaron_binding_meV": 115, "electron_polaron_mass_m_e": 1.8, "hole_frohlich_coupling": 3.22, "hole_polaron_binding_meV": 181, "hole_polaron_mass_m_e": 6.3, "mean_longitudinal_polar_phonon_meV": 54}, "ground_state": {"method": "r²SCAN", "program": "dft", "energy_above_hull_meV_per_atom": 116, "magnetic_order": "none"}, "notes_on_the_results": {"notes": ["ε∞ is 6.46 and ε₀ is 27.5, and 1/ε∞ − 1/ε₀, as a mean over directions, is 0.118. The longitudinal polar modes that screen most lie between 41 and 69 meV.", "Electrons, at Γ: the conductivity mass is 1.2, and α uses ⟨√m⟩² = 1.2. Summed over the polar modes, α is 2.08, and with a mean phonon of 54 meV the length √(ħ/2mω) is 7.7 Å. The polaron is bound by 115 meV, and its mass is 1.8.", "Holes, at a point near k = (0.27, −0.17, 1.48): the conductivity mass is 2.5, and α uses ⟨√m⟩² = 2.9. Summed over the polar modes, α is 3.22, and with a mean phonon of 54 meV the length √(ħ/2mω) is 5.0 Å. The polaron is bound by 181 meV, and its mass is 6.3. With the band's anisotropy, the coupling is taken to add to the polaron's mass as α = 3.98 would in a round band. By direction and band, the masses run from about 1.4 to 8.0 or more, so one mass stands for them only roughly. So heavy a carrier, with so short a length, may really be a small polaron, which this model doesn't describe.", "With so narrow a calculated gap, ε∞ and a light band's mass can be far off, and the polarons' values with them.", "The remaining notes are on the crystal's structure and ground state.", "Another structure of this formula, one from the Materials Project in space group P2_1/c, lies 21 meV per atom below the crystal."]}, "run_times": {"this_property": ["r²SCAN DFPT Γ-point phonons, permittivity and Born charges with their ground state (10 atoms, 6×6×6 k-mesh, further k-points of its own for the field's response): 31 s on 16 vCPUs (AMD EPYC).", "r²SCAN single point with band energies (10 atoms, 6×6×6 k-mesh, bands at 77 k-points): 18 s on 4 vCPUs (AMD EPYC).", "r²SCAN single point with band energies (10 atoms, 6×6×6 k-mesh, bands at 393 k-points): 11 s on 16 vCPUs (AMD EPYC).", "Together these used 12 vCPU-minutes."]}}